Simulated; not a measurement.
{"formula": "Na3Mg(CO3)2Cl", "space_group": "Fd-3", "property": "orbital make-up of the electronic states", "method": {"name": "r²SCAN, with Löwdin's projections of the states", "program": "our DFT code", "known_error": "In our tests on 61 crystals, our DFT code and VASP agreed within 0.05 eV on a centre and 1 point on a share nine times in ten, but another choice of orbitals often changes a share by 10 to 60% of itself, and typically moves a centre by 0.1 eV, or by 0.3 for an early metal's d and 0.7 for a metal's p."}, "notes": ["Our DFT code projects the states on free atoms' orbitals, made orthogonal by Löwdin's method, and our own script averages over energy, so counts and shares are approximate.", "A shell's centre is the mean energy of the middle 80% of its filled states, over all its element's atoms, and its marks are the means around their 10% and 90% points. Its count includes its share of the bonds, so a formally empty shell has one too.", "What a shell has below the lowest energy that is counted, as in the 2s bands of N, O and F, is left out, so its count can be short.", "Energies are from the valence-band top, and states are counted down to −12 eV. A shell may have gaps between its marks, so its centre is a mean and needn't be a level. Weight in a distant band can pull a mark far out, and the centre too.", "The shares of the highest filled and the lowest empty state are means over any states that are degenerate with them. Those within 0.3 eV can differ, since a flatter band nearby can outweigh that state.", "The remaining notes are on the crystal's structure and ground state.", "The gap in r²SCAN is typically 20 to 30% too narrow, by our tests."], "caution": "Some of these results are doubtful; see the notes after them.", "structure": {"origin_choice": 2, "cell": {"a": 14}, "sites": [["Na", "48f", 0.3981, 0.125, 0.125], ["Mg", "16c", 0, 0, 0], ["C", "32e", 0.2169, 0.2169, 0.2169], ["O", "96g", 0.014, 0.1046, 0.2711], ["Cl", "16d", 0.5, 0.5, 0.5]], "relaxed_in": "r²SCAN", "starting_structure": "a measured one from the Crystallography Open Database"}, "values": {"filled_shells": {"C 2p": {"electrons_per_atom": 1.4, "centre_eV": -5.84, "lower_mark_eV": -6.5, "upper_mark_eV": -5.5}, "O 2p": {"electrons_per_atom": 4.9, "centre_eV": -2.99, "lower_mark_eV": -7.0, "upper_mark_eV": -0.4}, "Cl 3p": {"electrons_per_atom": 5.8, "centre_eV": -1.48, "lower_mark_eV": -2.1, "upper_mark_eV": -1.1}}, "shares_within_0.3_eV_of_the_valence_band_top_percent": {"O 2p": 98, "Cl 3p": 1, "the rest": 2}, "shares_within_0.3_eV_of_the_conduction_band_bottom_percent": {"C 2p": 1, "O 2p": 1, "Cl 3p": 1, "the rest": 98}, "shares_of_the_highest_filled_state_percent": {"O 2p": 98, "Cl 3p": 1, "the rest": 1}, "shares_of_the_lowest_empty_state_percent": {"C 2p": 1, "the rest": 99}}, "ground_state": {"method": "r²SCAN", "program": "our DFT code", "energy_above_hull_meV_per_atom": 0, "magnetic_order": "none"}, "notes_on_the_results": {"notes": ["The rest of the states lies in shells that aren't named, such as most elements' outer s, or in no orbital, as between the atoms. At the conduction-band bottom it is so large that the named shells are a poor description. Most metals' empty p shells aren't projected on, so their neighbours' counts and shares take in part of that weight."]}, "run_times": {"this_property": ["Our DFT code, r²SCAN single point with density of states (52 atoms, 3×3×3 k-mesh, 7×7×7 k-mesh for the density of states): 46 s on 16 vCPUs (AMD EPYC)."]}}